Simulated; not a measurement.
{"formula": "Tl2PbHgBr6", "space_group": "R3", "property": "Bader charges", "method": {"name": "r²SCAN+rVV10, with Bader's analysis of the density", "program": "our DFT code", "known_error": "In our tests on over 100 crystals, our DFT code's and VASP's mean charges of an element differed by 0.01 e in the median, and by about 0.3 e at most, in perchlorates, where our DFT code's match a calculation with all the electrons."}, "notes": ["A Bader charge is not an oxidation state: in a salt it's usually smaller, and in an alloy it also counts how the atoms share the space.", "Our own script averages the atoms' charges, and gives any maximum of the density on a bond between two like atoms of a non-metal or metalloid to those atoms.", "The values leave out spin–orbit coupling.", "The remaining notes are on the crystal's structure and ground state.", "With spin–orbit coupling a gap in r²SCAN+rVV10 is usually too narrow, so it needn't be nearer the real one than the gap without."], "caution": "The crystal's structure or ground state is in some doubt; see the notes after the results.", "structure": {"cell": {"a": 7.946, "c": 19.03}, "sites": [["Tl", "3a", 0, 0, 0], ["Tl", "3a", 0, 0, 0.4998], ["Pb", "3a", 0, 0, 0.7247], ["Hg", "3a", 0, 0, 0.2249], ["Br", "9b", 0.0744, 0.3322, 0.2968], ["Br", "9b", 0.0852, 0.7267, 0.8002]], "relaxed_in": "r²SCAN+rVV10", "starting_structure": "a calculated one from the Alexandria database"}, "values": {"mean_charges_e": {"Tl": 0.72, "Pb": 1.2, "Hg": 0.79, "Br": -0.57}, "mean_basin_volumes_Å3": {"Tl": 35.4, "Pb": 24.7, "Hg": 21.1, "Br": 38.4}}, "ground_state": {"method": "r²SCAN+rVV10", "program": "our DFT code", "energy_above_hull_meV_per_atom": 66, "magnetic_order": "none"}, "notes_on_the_results": {"notes": ["The remaining notes are on the crystal's structure and ground state.", "Spin–orbit coupling narrows the gap in r²SCAN+rVV10 little, if at all. In our tests on such compounds of Pb, Bi or Po, that gap was typically 20 to 30% narrower than HSE06's, which may itself be too wide."]}, "run_times": {"this_property": ["Our DFT code, r²SCAN+rVV10 single point with Bader charges (10 atoms, 5×5×5 k-mesh): 29 s on 4 vCPUs (Intel Xeon)."]}}